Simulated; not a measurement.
{"formula": "Li2NbCl6", "space_group": "Pnnm", "property": "band gap", "method": {"name": "HSE06, without phonons or spin–orbit coupling", "program": "dft", "known_error": "In our one test on a magnet of a 4d or 5d metal HSE06's gap was about 2 eV wider than the measured one, and in 44 magnetic insulators of 3d metals it missed by 0.7 eV on average."}, "notes": ["Whether the gap is direct is judged in the zone of the magnetic cell, which is twice as large as the crystal's primitive cell and folds its bands.", "An atomic sphere holds only a third to three quarters of a 4d or 5d ion's spin.", "The remaining notes are on the crystal's structure and ground state.", "r²SCAN can choose the wrong magnetic order, or give one to a crystal that really has none."], "values": {"band_gap_eV": 1.72, "gap_type": "indirect, but nearly direct", "least_direct_gap_eV": 1.73, "sizes_of_the_largest_moments_within_atomic_spheres_μB": {"Nb": 0.65}}, "structure": {"cell": {"a": 5.945, "b": 6.332, "c": 10.678}, "sites": [["Li", "4e", 0, 0, 0.1742], ["Nb", "2c", 0, 0.5, 0], ["Cl", "4g", 0.227, 0.1798, 0], ["Cl", "8h", 0.234, 0.6621, 0.159]], "relaxed_in": "r²SCAN", "starting_structure": "a calculated one from the Alexandria database"}, "ground_state": {"method": "r²SCAN", "program": "dft", "energy_above_hull_meV_per_atom": 22, "band_gap_eV": 0.54, "magnetic_order": "antiferromagnetic"}, "run_times": {"this_property": ["HSE06 single point with band energies (36 atoms, 8 k-points, bands at 4 k-points, spin-polarised): 66 s on 32 vCPUs (Intel Xeon)."]}}